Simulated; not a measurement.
{"formula": "HoCr2Si2", "space_group": "I4/mmm", "property": "shifts of the vibrations at Γ with pressure", "method": {"name": "harmonic modes at Γ, from force constants by displacements in r²SCAN, in cells with 2% less and more volume, with the shape and atoms relaxed, in the same magnetic order", "program": "Our DFT code, with our own scripts for the modes and their slopes", "known_error": "In our only test on a metal, Sb, the slope was nearly twice the measured one, while in 14 insulators without moments, half of 62 measured slopes, all under 10 cm⁻¹ per GPa, were met within 0.4."}, "notes": ["A Grüneisen parameter is −d ln ν/d ln V, and a slope is that times the frequency over the bulk modulus, both at zero pressure and 0 K.", "In our tests, two codes' Grüneisen parameters differed by up to 0.15 for lines above 170 cm⁻¹, and mostly by up to 0.4 for those from 90 to 150, and none under 90 was compared. For a line near 90 cm⁻¹ that pressure softens fast, they were −5.9 and −4.4.", "In our tests on 20 non-magnetic metals in r²SCAN, 1.5 times the k-points along each axis changed the highest line's Grüneisen parameter by 3% or less in 18, and by 10 and 14% in the other two.", "The k-points can move a metal's low modes far: in our tests a denser mesh raised one by half in one metal, and made a large imaginary one real in another.", "Our tests of these vibrations against measurement had no crystal with a partly filled 4f shell in the core.", "The remaining notes are on the crystal's structure and ground state.", "Ho is calculated as trivalent, with its 4f electrons held in the core, so their moment and levels are left out. Its PAW file is pslibrary's, regenerated with an added f projector that was set by agreement with VASP.", "r²SCAN can give a metal moments that are too large, or that the real one lacks, and can choose the wrong order.", "r²SCAN's large moments on Cr made several metals' volumes over 5% too large in our tests."], "caution": "Some of these results are doubtful; see the notes after them.", "structure": {"cell": {"a": 3.957, "c": 10.677}, "sites": [["Ho", "2a", 0, 0, 0], ["Cr", "4d", 0, 0.5, 0.25], ["Si", "4e", 0, 0, 0.389]], "relaxed_in": "r²SCAN", "starting_structure": "a measured one from the Crystallography Open Database"}, "values": {"highest_mode_slope_cm-1_per_GPa": 6.3, "highest_mode_gruneisen_parameter": 1.57, "least_gruneisen_parameter_of_modes_from_50_cm-1": 1.2, "modes": [{"frequency_cm-1": 146, "symmetry": "A2u", "allowed_in": "infrared", "gruneisen_parameter": 1.7, "slope_cm-1_per_GPa": 2.4, "kinetic_energy_and_motion": "Ho 49%, Cr 32%, Si 19%"}, {"frequency_cm-1": 150, "symmetry": "Eu", "allowed_in": "infrared", "gruneisen_parameter": 1.9, "slope_cm-1_per_GPa": 2.7, "kinetic_energy_and_motion": "Ho 48%, Cr 43%"}, {"frequency_cm-1": 153, "symmetry": "Eg", "allowed_in": "Raman", "gruneisen_parameter": 1.2, "slope_cm-1_per_GPa": 1.8, "kinetic_energy_and_motion": "Cr 72%, Si 28%"}, {"frequency_cm-1": 261, "symmetry": "B1g", "allowed_in": "Raman", "gruneisen_parameter": 1.65, "slope_cm-1_per_GPa": 4.2, "kinetic_energy_and_motion": "Cr 100%"}, {"frequency_cm-1": 340, "symmetry": "Eu", "allowed_in": "infrared", "gruneisen_parameter": 1.6, "slope_cm-1_per_GPa": 5.3, "kinetic_energy_and_motion": "Si 74%, Cr 25%; stretches Cr–Si"}, {"frequency_cm-1": 344, "symmetry": "Eg", "allowed_in": "Raman", "gruneisen_parameter": 1.57, "slope_cm-1_per_GPa": 5.2, "kinetic_energy_and_motion": "Si 72%, Cr 28%; stretches Cr–Si"}, {"frequency_cm-1": 352, "symmetry": "A2u", "allowed_in": "infrared", "gruneisen_parameter": 1.46, "slope_cm-1_per_GPa": 5.0, "kinetic_energy_and_motion": "Si 64%, Cr 36%; stretches Cr–Si"}, {"frequency_cm-1": 413, "symmetry": "A1g", "allowed_in": "Raman", "gruneisen_parameter": 1.57, "slope_cm-1_per_GPa": 6.3, "kinetic_energy_and_motion": "Si 100%; stretches Si–Si and Cr–Si"}], "bulk_modulus_GPa": 103, "percent_change_of_axes_for_1_percent_of_volume": {"a": 0.37, "c": 0.26}}, "ground_state": {"method": "r²SCAN", "program": "our DFT code", "energy_above_hull_meV_per_atom": 0, "magnetic_order_without_4f_moments": "antiferromagnetic"}, "notes_on_the_results": {"notes": ["If it's really a metal, free electrons largely hide the infrared lines.", "A separate calculation of its harmonic spectrum, by frozen waves, found no imaginary mode at its own wavevectors."]}, "run_times": {"this_property": ["Our DFT code, r²SCAN relaxation in a fixed cell, 5 runs (5 atoms, 1,125 k-points, spin-polarised): from 12 s (1 step) to 20 s (3 steps) on 16 vCPUs (AMD EPYC), summing to 78 s.", "Our DFT code, r²SCAN finite-difference Γ-point phonons with their ground state, 3 runs (5 atoms, 1,125 k-points, spin-polarised): 2.7 to 4.0 min each on 16 vCPUs (Intel Xeon), summing to 9.5 min.", "Together these used 2.9 vCPU-hours."]}}